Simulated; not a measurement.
{"series": "Ions by the loss of Me from BMe₃₋ₙClₙ, in the gas", "what_changes": "the number of Me ligands that Cl replaces, n", "about": "These values are gathered from the members' own records, and the series may have further members that aren't given here. A pair of members is compared in the methods that have both. The methods disagree on it if two put it in opposite orders, each by more than any stated margin, and it's otherwise too close to tell if one is within that margin. Signs are counted likewise. A percentage is null where the mean size is within the margin. Agreement between methods doesn't show that they're right.", "quantities": [{"quantity": "the threshold at 0 K of dissociative attachment, with the electron on what is lost, in eV", "methods_and_checks": ["A threshold is the least energy that an electron has to bring for the parts at rest, with no barrier or resonance calculated, and a negative one means that the step gives out energy. Single points in PySCF, in a triple-zeta basis with diffuse functions (quadruple zeta for CCSD(T)), on ωB97X-D3(BJ) structures, with a shared spin–orbit shift and, unless the value is vertical, zero-point energy. A member may never have been made. Each ion has the lowest form that any start reached. Other isomers weren't searched for, and may lie lower. Thresholds of attachment aren't checked against measurements."], "members": [{"member": "e⁻ + BMe3 → BMe2 + CH3⁻", "ωB97M-V": 4.43, "PBE0-D3(BJ)": 4.37, "r²SCAN-D4": 4.2, "B2GP-PLYP-D3(BJ)": 4.37, "CCSD(T)": 4.35}, {"member": "e⁻ + BMe2Cl → BMeCl + CH3⁻", "ωB97M-V": 4.5, "PBE0-D3(BJ)": 4.43, "r²SCAN-D4": 4.26, "B2GP-PLYP-D3(BJ)": 4.44, "CCSD(T)": 4.39}, {"member": "e⁻ + BMeCl2 → BCl2 + CH3⁻", "ωB97M-V": 4.56, "PBE0-D3(BJ)": 4.48, "r²SCAN-D4": 4.3, "B2GP-PLYP-D3(BJ)": 4.49, "CCSD(T)": 4.44}], "agreement": {"margin": 0.05, "all methods": {"on_each_member's_sign": {"agree": 3, "disagree": 0}, "on_each_pair's_order": {"agree": 1, "disagree": 0, "too_close_to_tell": 2}}, "PBE0-D3(BJ) against ωB97M-V": {"on_each_member's_sign": {"agree": 3, "disagree": 0}, "on_each_pair's_order": {"agree": 2, "disagree": 0, "too_close_to_tell": 1}, "mean_difference": -0.07, "mean_absolute_difference_as_percent_of_the_mean_size": 1.6, "mean_absolute_difference_in_changes_between_members_as_percent_of_their_mean_size": 15.4}, "r²SCAN-D4 against ωB97M-V": {"on_each_member's_sign": {"agree": 3, "disagree": 0}, "on_each_pair's_order": {"agree": 2, "disagree": 0, "too_close_to_tell": 1}, "mean_difference": -0.243, "mean_absolute_difference_as_percent_of_the_mean_size": 5.4, "mean_absolute_difference_in_changes_between_members_as_percent_of_their_mean_size": 23.1}, "B2GP-PLYP-D3(BJ) against ωB97M-V": {"on_each_member's_sign": {"agree": 3, "disagree": 0}, "on_each_pair's_order": {"agree": 2, "disagree": 0, "too_close_to_tell": 1}, "mean_difference": -0.0633, "mean_absolute_difference_as_percent_of_the_mean_size": 1.4, "mean_absolute_difference_in_changes_between_members_as_percent_of_their_mean_size": 7.7}, "CCSD(T) against ωB97M-V": {"on_each_member's_sign": {"agree": 3, "disagree": 0}, "on_each_pair's_order": {"agree": 1, "disagree": 0, "too_close_to_tell": 2}, "mean_difference": -0.103, "mean_absolute_difference_as_percent_of_the_mean_size": 2.3, "mean_absolute_difference_in_changes_between_members_as_percent_of_their_mean_size": 30.8}}}, {"quantity": "the threshold at 0 K of dissociative ionisation, in eV", "methods_and_checks": ["A threshold is the least energy that an electron has to bring for the parts at rest, with no barrier or resonance calculated, and a negative one means that the step gives out energy. Single points in PySCF, in a triple-zeta basis with diffuse functions (quadruple zeta for CCSD(T)), on ωB97X-D3(BJ) structures, with a shared spin–orbit shift and, unless the value is vertical, zero-point energy. A member may never have been made. Each ion has the lowest form that any start reached. Other isomers weren't searched for, and may lie lower. The check that follows covers only the members that are marked as within it. On 16 measured thresholds of dissociative ionisation (of halomethanes, three hydrides and three carbonyls), ωB97M-V is off by a mean of 0.25 eV (2.1%), which passes the limit of 3% that was set beforehand, as do its trends."], "members": [{"member": "e⁻ + BMe3 → BMe2⁺ + CH3 + 2 e⁻", "ωB97M-V": 10.35, "PBE0-D3(BJ)": 10.37, "r²SCAN-D4": 10.18, "B2GP-PLYP-D3(BJ)": 10.31, "CCSD(T)": 10.47}, {"member": "e⁻ + BMe2Cl → BMeCl⁺ + CH3 + 2 e⁻", "ωB97M-V": 11.08, "PBE0-D3(BJ)": 11.11, "r²SCAN-D4": 10.92, "B2GP-PLYP-D3(BJ)": 11.03, "CCSD(T)": 11.14}, {"member": "e⁻ + BMeCl2 → BCl2⁺ + CH3 + 2 e⁻", "ωB97M-V": 11.82, "PBE0-D3(BJ)": 11.85, "r²SCAN-D4": 11.65, "B2GP-PLYP-D3(BJ)": 11.74, "CCSD(T)": 11.84}], "agreement": {"margin": 0.05, "all methods": {"on_each_member's_sign": {"agree": 3, "disagree": 0}, "on_each_pair's_order": {"agree": 3, "disagree": 0}}, "PBE0-D3(BJ) against ωB97M-V": {"on_each_member's_sign": {"agree": 3, "disagree": 0}, "on_each_pair's_order": {"agree": 3, "disagree": 0}, "mean_difference": 0.0267, "mean_absolute_difference_as_percent_of_the_mean_size": 0.2, "mean_absolute_difference_in_changes_between_members_as_percent_of_their_mean_size": 0.7}, "r²SCAN-D4 against ωB97M-V": {"on_each_member's_sign": {"agree": 3, "disagree": 0}, "on_each_pair's_order": {"agree": 3, "disagree": 0}, "mean_difference": -0.167, "mean_absolute_difference_as_percent_of_the_mean_size": 1.5, "mean_absolute_difference_in_changes_between_members_as_percent_of_their_mean_size": 0.7}, "B2GP-PLYP-D3(BJ) against ωB97M-V": {"on_each_member's_sign": {"agree": 3, "disagree": 0}, "on_each_pair's_order": {"agree": 3, "disagree": 0}, "mean_difference": -0.0567, "mean_absolute_difference_as_percent_of_the_mean_size": 0.5, "mean_absolute_difference_in_changes_between_members_as_percent_of_their_mean_size": 2.7}, "CCSD(T) against ωB97M-V": {"on_each_member's_sign": {"agree": 3, "disagree": 0}, "on_each_pair's_order": {"agree": 3, "disagree": 0}, "mean_difference": 0.0667, "mean_absolute_difference_as_percent_of_the_mean_size": 0.6, "mean_absolute_difference_in_changes_between_members_as_percent_of_their_mean_size": 6.8}}}, {"quantity": "the threshold at 0 K of dissociative attachment, with the electron on what remains, in eV", "methods_and_checks": ["A threshold is the least energy that an electron has to bring for the parts at rest, with no barrier or resonance calculated, and a negative one means that the step gives out energy. Single points in PySCF, in a triple-zeta basis with diffuse functions (quadruple zeta for CCSD(T)), on ωB97X-D3(BJ) structures, with a shared spin–orbit shift and, unless the value is vertical, zero-point energy. A member may never have been made. Each ion has the lowest form that any start reached. Other isomers weren't searched for, and may lie lower. Thresholds of attachment aren't checked against measurements."], "members": [{"member": "e⁻ + BMe3 → BMe2⁻ + CH3", "ωB97M-V": 4.43, "PBE0-D3(BJ)": 4.41, "r²SCAN-D4": 4.23, "B2GP-PLYP-D3(BJ)": 4.36, "CCSD(T)": 4.24}, {"member": "e⁻ + BMe2Cl → BMeCl⁻ + CH3", "ωB97M-V": 3.87, "PBE0-D3(BJ)": 3.92, "r²SCAN-D4": 3.76, "B2GP-PLYP-D3(BJ)": 3.88, "CCSD(T)": 3.74}, {"member": "e⁻ + BMeCl2 → BCl2⁻ + CH3", "ωB97M-V": 3.19, "PBE0-D3(BJ)": 3.25, "r²SCAN-D4": 3.08, "B2GP-PLYP-D3(BJ)": 3.21, "CCSD(T)": 3.06}], "agreement": {"margin": 0.05, "all methods": {"on_each_member's_sign": {"agree": 3, "disagree": 0}, "on_each_pair's_order": {"agree": 3, "disagree": 0}}, "PBE0-D3(BJ) against ωB97M-V": {"on_each_member's_sign": {"agree": 3, "disagree": 0}, "on_each_pair's_order": {"agree": 3, "disagree": 0}, "mean_difference": 0.03, "mean_absolute_difference_as_percent_of_the_mean_size": 1.1, "mean_absolute_difference_in_changes_between_members_as_percent_of_their_mean_size": 6.5}, "r²SCAN-D4 against ωB97M-V": {"on_each_member's_sign": {"agree": 3, "disagree": 0}, "on_each_pair's_order": {"agree": 3, "disagree": 0}, "mean_difference": -0.14, "mean_absolute_difference_as_percent_of_the_mean_size": 3.7, "mean_absolute_difference_in_changes_between_members_as_percent_of_their_mean_size": 7.3}, "B2GP-PLYP-D3(BJ) against ωB97M-V": {"on_each_member's_sign": {"agree": 3, "disagree": 0}, "on_each_pair's_order": {"agree": 3, "disagree": 0}, "mean_difference": -0.0133, "mean_absolute_difference_as_percent_of_the_mean_size": 0.9, "mean_absolute_difference_in_changes_between_members_as_percent_of_their_mean_size": 7.3}, "CCSD(T) against ωB97M-V": {"on_each_member's_sign": {"agree": 3, "disagree": 0}, "on_each_pair's_order": {"agree": 3, "disagree": 0}, "mean_difference": -0.15, "mean_absolute_difference_as_percent_of_the_mean_size": 3.9, "mean_absolute_difference_in_changes_between_members_as_percent_of_their_mean_size": 4.8}}}]}